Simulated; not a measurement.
{"formula": "GdMgCuAs2", "space_group": "P3m1", "property": "orbital make-up of the electronic states", "method": {"name": "r²SCAN, with Löwdin's projections of the states", "program": "our DFT code", "known_error": "In our tests on 61 crystals, our DFT code and VASP agreed within 0.05 eV on a centre and 1 point on a share nine times in ten, but another choice of orbitals often changes a share by 10 to 60% of itself, and typically moves a centre by 0.1 eV, or by 0.3 for an early metal's d and 0.7 for a metal's p."}, "notes": ["Our DFT code projects the states on free atoms' orbitals, made orthogonal by Löwdin's method, and our own script averages over energy, so counts and shares are approximate.", "A shell's centre is the mean energy of the middle 80% of its filled states, over all its element's atoms, and its marks are the means around their 10% and 90% points. Its count includes its share of the bonds, so a formally empty shell has one too.", "r²SCAN puts Gd's filled 4f states about 3 eV too high, and its empty ones too low.", "Energies are from the valence-band top, and states are counted down to −12 eV, or −17 for Gd 5d, As 4s and As 4p. A shell may have gaps between its marks, so its centre is a mean and needn't be a level. Weight in a distant band can pull a mark far out, and the centre too.", "The shares of the highest filled and the lowest empty state are means over any states that are degenerate with them. Those within 0.3 eV can differ, since a flatter band nearby can outweigh that state.", "The rest of the states lies in shells that aren't named, such as most elements' outer s, or in no orbital, as between the atoms. Most metals' empty p shells aren't projected on, so their neighbours' counts and shares take in part of that weight.", "The d shell of Gd is wide enough to take in part of the neighbours' states, so its weight in the filled states can be too high.", "These states are calculated without spin–orbit coupling, which would split Gd 4f.", "The remaining notes are on the crystal's structure and ground state.", "r²SCAN can choose the wrong magnetic order, or give one to a crystal that really has none."], "caution": "The crystal's structure or ground state is in some doubt; see the notes after the results.", "values": {"filled_shells": {"Gd 5d": {"electrons_per_atom": 2.1, "centre_eV": null, "lower_mark_eV": null, "upper_mark_eV": -1.3}, "Gd 4f": {"electrons_per_atom": 7.1, "centre_eV": -5.63, "lower_mark_eV": -5.7, "upper_mark_eV": -5.6}, "Cu 3d": {"electrons_per_atom": 9.8, "centre_eV": -2.74, "lower_mark_eV": -3.8, "upper_mark_eV": -1.6}, "As 4s": {"electrons_per_atom": 1.6, "centre_eV": -11.18, "lower_mark_eV": -11.7, "upper_mark_eV": -9.0}, "As 4p": {"electrons_per_atom": 4.4, "centre_eV": -3.07, "lower_mark_eV": -4.9, "upper_mark_eV": -1.2}}, "shares_within_0.3_eV_of_the_valence_band_top_percent": {"As 4p": 60, "Cu 3d": 22, "Gd 5d": 9, "Gd 4f": 7, "the rest": 3}, "shares_within_0.3_eV_of_the_conduction_band_bottom_percent": {"Gd 5d": 60, "As 4p": 12, "Gd 4f": 7, "Cu 3d": 6, "As 4s": 1, "the rest": 15}, "shares_of_the_highest_filled_state_percent": {"As 4p": 63, "Cu 3d": 20, "Gd 4f": 10, "Gd 5d": 5, "the rest": 2}, "shares_of_the_lowest_empty_state_percent": {"Gd 5d": 68, "As 4p": 9, "Cu 3d": 6, "Gd 4f": 4, "the rest": 13}}, "structure": {"cell": {"a": 4.174, "c": 6.907}, "sites": [["Gd", "1a", 0, 0, 0], ["Mg", "1b", "1/3", "2/3", 0.4006], ["Cu", "1c", "2/3", "1/3", 0.6673], ["As", "1b", "1/3", "2/3", 0.7696], ["As", "1c", "2/3", "1/3", 0.2617]], "relaxed_in": "r²SCAN", "starting_structure": "a calculated one, made by putting other elements into a structure from the Materials Project or the Crystallography Open Database and relaxing it with the learned potential PET-OMat"}, "ground_state": {"method": "r²SCAN", "program": "our DFT code", "energy_above_hull_meV_per_atom": 10, "magnetic_order": "antiferromagnetic", "kind_of_order_is_decided_in_this_method": false}, "notes_on_the_results": {"notes": ["Part of Gd 5d lies far down, among the s bands, which pull its lower mark down to −9.9 eV, and can pull its centre too, which comes out at −3.52 eV, so neither is given as a value.", "The remaining notes are on the crystal's structure and ground state.", "The magnetic order is undecided, since the lowest states are too close to rank with confidence.", "The gap depends on the order: in r²SCAN and on the same k-points, another state, with a net moment of 7.0 μB per formula unit, has a gap that is 0.29 eV narrower.", "At its size, the gap in r²SCAN is typically 20 to 40% too narrow, by our tests, and can be under half the real one."]}, "run_times": {"this_property": ["Our DFT code, r²SCAN single point with density of states (10 atoms, 140 k-points, 832-point k-mesh for the density of states, spin-polarised): 45 s on 16 vCPUs (AMD EPYC)."]}}